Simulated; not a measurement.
{"formula": "SmNiSb", "space_group": "F-43m", "property": "band gap", "method": {"name": "HSE06, without phonons or spin–orbit coupling, but for the values that name the coupling", "program": "our DFT code", "known_error": "In our tests on eight compounds of Cr, Fe, Co or Ni without moments, HSE06's gap was always wider than the measured one, by 0.5 to 2.3 eV, about as much as it lay above plain r²SCAN's."}, "notes": ["HSE06's band edges were sought on its k-mesh, at points where the ground state's bands lie at or near their edges, and where its own levels pointed to a narrower gap. So a place that symmetry doesn't fix is usually taken from those bands, and is only rough.", "Real 4f levels can lie within the gap, and absorb light below it.", "Coordinates of k are in the reciprocal axes of the conventional cell.", "The remaining notes are on the crystal's structure and ground state.", "Sm is calculated as trivalent, with its 4f electrons held in the core, so their moment and levels are left out. Its PAW file is pslibrary's, regenerated with an added f projector that was set by agreement with VASP.", "Sm's empty 4f level may really lie below the conduction band, and narrow the gap.", "The ground state's values with spin–orbit coupling are our DFT code's without it, plus the changes that VASP finds in r²SCAN, since our DFT code can't add it with our PAW files that hold 4f electrons in the core."], "caution": "The crystal's structure or ground state is in some doubt; see the notes after the results.", "structure": {"cell": {"a": 6.416}, "sites": [["Sm", "4a", 0, 0, 0], ["Ni", "4c", 0.25, 0.25, 0.25], ["Sb", "4b", 0.5, 0.5, 0.5]], "relaxed_in": "r²SCAN", "starting_structure": "a calculated one from the Alexandria database"}, "values": {"band_gap_eV": 0.51, "gap_type": "indirect", "valence_top_at": "Γ", "conduction_bottom_at": "X", "least_direct_gap_eV": 1.53, "least_direct_gap_at": "near k = (0.17, 0.06, 0)", "band_gap_with_spin_orbit_eV": 0.49, "least_direct_gap_with_spin_orbit_eV": 1.43}, "ground_state": {"method": "r²SCAN", "program": "our DFT code", "energy_above_hull_meV_per_atom": 0, "band_gap_eV": 0.48, "band_gap_with_spin_orbit_eV": 0.46, "magnetic_order_without_4f_moments": "none"}, "notes_on_the_results": {"notes": ["The gap with spin–orbit coupling is HSE06's, less the 0.02 eV that the coupling takes from the gap in VASP's r²SCAN on this structure. That is only an estimate. The least direct gap with it is estimated in the same way. The coupling can't be added in our DFT code, since our PAW files with 4f electrons in the core are only scalar-relativistic.", "The remaining notes are on the crystal's structure and ground state.", "Learned potentials relaxed some other structures of this formula and put them higher, and DFT didn't calculate them, so one may still be lower."]}, "run_times": {"this_property": ["Our DFT code, HSE06 single point with band energies (3 atoms, 6×6×6 k-mesh, bands at 1 k-point): 20 s on 16 vCPUs (Intel Xeon)."]}}